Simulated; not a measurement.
{"formula": "Sc4Bi2O", "space_group": "I4/mmm", "property": "surface energy and work function", "of": {"face": "(1 0 3)", "termination": "half a plane of Sc, with Sc at 0.15 Å and Bi at 1.39 Å beneath it as cut"}, "method": {"name": "r²SCAN on a slab", "program": "dft"}, "notes": ["The cut leaves half of one plane on each side, and a face that ends in a whole plane can have very different values.", "The slab is bare and stoichiometric. A learned potential (PET-OMat) chose its cut and starting positions, from which r²SCAN relaxed it.", "The values leave out spin–orbit coupling."], "caution": "Some of these results are doubtful; see the notes after them.", "structure": {"cell": {"a": 4.22, "c": 16.584}, "sites": [["Sc", "4c", 0, 0.5, 0], ["Sc", "4e", 0, 0, 0.1813], ["Bi", "4e", 0, 0, 0.3619], ["O", "2a", 0, 0, 0]], "relaxed_in": "r²SCAN", "starting_structure": "a calculated one from the Alexandria database", "slab": {"atoms": 56, "thickness_A": 13.4, "surface_cell": {"a": 4.22, "b": 20.86, "gamma": 90.0}}}, "values": {"surface_energy_J_per_m2": null, "work_function_eV": null}, "ground_state": {"method": "r²SCAN", "program": "dft", "energy_above_hull_meV_per_atom": 104, "magnetic_order": "none"}, "notes_on_the_results": {"notes": ["More than 3.5 Å below the face, neighbouring atoms move 0.8 Å against each other as the slab relaxes, so it may no longer be a piece of this crystal. So its figures are unreliable, and none is given as a value.", "The cut breaks 27.3 Sc–Sc (2.98 to 3.75 Å), 18.2 Sc–Bi (3.07 to 3.11 Å) and 6.8 Sc–O (2.11 to 3.01 Å) bonds per nm², for the two new faces together."], "on_the_method": {"known_error": "None applies, since it gives no value."}}, "run_times": {"this_property": ["The learned potential PET-OMat, first guess at the structure, which DFT may not use (7 atoms): 9 s on 4 vCPUs (AMD EPYC).", "The learned potential PET-OMat, screening and relaxations of candidate slabs, 3 runs (at most 112 atoms): from 64 s (1 face) to 6.5 min (13 faces) on 16 vCPUs (AMD EPYC), summing to 9.1 min.", "r²SCAN relaxation in a fixed cell (14 atoms, 81 k-points, cell with vacuum, 9 steps): 32 s on 4 vCPUs (Intel Xeon 6975P-C).", "r²SCAN relaxation in a fixed cell, 4 runs (cell with vacuum): from 2.1 min (56 atoms, 27 k-points, 7 steps) to 4.5 min (56 atoms, 18 k-points, 8 steps) on 16 vCPUs, summing to 15 min.", "r²SCAN single point, 4 runs: from 21 s (14 atoms, 169 k-points, cell with vacuum) to 3.2 min (7 atoms, 1,456 k-points) on 4 vCPUs, summing to 8.2 min.", "r²SCAN single point, 6 runs: from 69 s (14 atoms, 840 k-points) to 5.8 min (56 atoms, 42 k-points, cell with vacuum) on 16 vCPUs, summing to 16 min.", "Together these used 11 vCPU-hours.", "These runs were for 5 cuts of its faces together."]}}